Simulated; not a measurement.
{"formula": "Sc6PdAg5", "space_group": "Cmmm", "property": "electric field gradients and quadrupole couplings", "method": {"name": "r²SCAN", "program": "our DFT code", "known_error": "In our tests on 74 crystals, 83 quadrupole couplings of various elements lay typically 10% from the measured ones, and within 25% four times in five, though small ones can be far off."}, "notes": ["The gradients are for atoms at rest. Vzz is the tensor's principal value of largest size. A coupling is the size of eQVzz/h, for the isotope's tabulated quadrupole moment Q (Stone, IAEA, INDC(NDS)-0833, 2021). A site's number counts its element's sites in the structure's order.", "The gradient at Pd is what is left of large parts that cancel. In our repeats of gradients over 0.3 × 10²¹ V/m² that passed our other checks, our DFT code's and VASP's sizes differed by over a quarter at 3 of 36 sites of Pd and 12 of 55 of Pt."], "caution": "Some of these results are doubtful; see the notes after them.", "structure": {"cell": {"a": 4.797, "b": 14.39, "c": 6.8}, "sites": [["Sc", "4k", 0, 0, 0.2426], ["Sc", "8n", 0, 0.3371, 0.2469], ["Pd", "2b", 0.5, 0, 0], ["Ag", "2c", 0.5, 0, 0.5], ["Ag", "4i", 0, 0.1704, 0], ["Ag", "4j", 0, 0.1676, 0.5]], "relaxed_in": "r²SCAN", "starting_structure": "a calculated one from the Alexandria database"}, "values": {"sites": {"Sc1": {"Vzz_1e21_V_per_m2": -0.51, "asymmetry": 0.94, "Vzz_axis": "along a", "isotope": "45Sc", "quadrupole_coupling_size_MHz": 2.71, "highest_NQR_line_MHz": 0.527}, "Sc2": {"Vzz_1e21_V_per_m2": -0.29, "asymmetry": 0.79, "Vzz_axis": "at 20° to its shortest bond (to Pd)", "isotope": "45Sc", "quadrupole_coupling_size_MHz": 1.52, "highest_NQR_line_MHz": 0.304}, "Pd": {"Vzz_1e21_V_per_m2": 0.63, "asymmetry": 0.66, "isotope": "105Pd", "quadrupole_coupling_size_MHz": 10.0, "highest_NQR_line_MHz": 2.81}, "Ag1": {"Vzz_1e21_V_per_m2": -1.2, "asymmetry": 0.0}, "Ag2": {"Vzz_1e21_V_per_m2": 0.23, "asymmetry": 0.6}, "Ag3": {"Vzz_1e21_V_per_m2": 0.54, "asymmetry": 0.48}}}, "ground_state": {"method": "r²SCAN", "program": "our DFT code", "energy_above_hull_meV_per_atom": 3, "magnetic_order": "none"}, "notes_on_the_results": {"notes": ["At Sc2, a coarser mesh of k-points changes the gradient by 22%.", "At Pd, Ag1, Ag2 and Ag3, a coarser mesh of k-points may change the gradient by up to a quarter, or by 0.04 × 10²¹ V/m² where it is small.", "Where the asymmetry is near 1, Vzz's sign and axis say little."]}, "run_times": {"this_property": ["Our DFT code, r²SCAN single point with electric field gradients, 2 runs (12 atoms): 11 s (384 k-points) and 22 s (900 k-points) on 16 vCPUs (AMD EPYC)."]}}